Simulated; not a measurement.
{"title": "Be dissolved in Ag", "series": ["Be in elemental metals, on the host's site", "Guests in Ag, on the host's site"], "method": "Plane-wave PAW DFT in our DFT code, in a neutral periodic cell of the ideal crystal, of fixed size, at 0 K, with no zero-point energy or spin–orbit coupling. The learned potential PET-MAD-S 1.6 proposed starting structures, and gives none of the values. r²SCAN relaxed them with quicker settings: a 2×2×2 k-mesh, a smearing of 0.2 eV, coarser grids, larger cores for a host's late metals, and plane waves that fade out around 390 eV. r²SCAN's energies are single points at those structures, on a 6×6×6 mesh (interpolated from a coarser one) with that cutoff at 450 eV and a search for lower electronic and magnetic states, and are extrapolated from a smearing of 0.1 eV to none. PBEsol, RPBE and optB86b-vdW gave single points on the coarse mesh, with spin only where r²SCAN has moments and with those structures stretched to each one's own lattice, and take r²SCAN's correction for the mesh.", "definitions": "A solution energy is that of putting one guest atom in the crystal, and is positive where that costs energy. The guest comes from hexagonal close-packed Be. A removed host atom joins the host. A relaxation volume is by how much the defect would swell a free crystal, from the cell's pressure. The strain energy is roughly what that swelling would take off the solution energy, and hasn't been taken off. A route's highest saddle includes the making of any vacancy, and so is its activation energy in equilibrium, along its easiest direction. Routes and sites that aren't listed aren't compared, and may be lower.", "known_errors": "These solution energies haven't been checked against measurements. In metals, solutes' activation energies by vacancies were on average 6% off the measured ones, and their differences 74%. That misses our mark for the differences. In tests, a final mesh 1.6 times as dense moved 9 solution energies by 0.03 eV on average (0.9% of their size, and 0.06 eV at most). Cells of twice the size moved 15 solution energies by 0.05 eV on average (1.4% of their size, and 0.19 eV at most). VASP in our DFT code's place moved 9 solution energies by 0.01 eV on average (0.3% of their size, and 0.03 eV at most).", "host": {"name": "Ag", "structure": "face-centred cubic", "space_group": "Fm-3m (225)", "r²SCAN lattice constants, Å": [4.105, 4.105, 4.105], "r²SCAN bulk modulus, GPa": 104, "supercell": "108 sites, at least 12.31 Å from their images"}, "sites": {"on the Ag site": {"solution energy, eV": {"r²SCAN": 1.04, "PBEsol": 0.69, "RPBE": 1.08, "optB86b-vdW": 0.9}, "agreement": "r²SCAN, PBEsol, RPBE and optB86b-vdW put it from 0.69 to 1.08 eV, a spread of 38% of r²SCAN's value.", "in r²SCAN": {"guest's nearest atoms' distances, Å": {"Ag": [2.83, 2.83, 2.83, 2.84, 2.84, 2.84, 2.84, 2.84, 2.84, 2.84, 2.84, 2.84]}, "guest's Bader charge, e": 0.75, "guest's Bader volume, Å³": 8.6, "guest's moment, μB": 0.0, "relaxation volume, Å³": -7.1, "those distances in the perfect crystal, Å": {"Ag": [2.9, 2.9, 2.9, 2.9, 2.9, 2.9, 2.9, 2.9, 2.9, 2.9, 2.9, 2.9]}, "guest's distance from the site, Å": 0.0, "largest move of a host atom, Å": 0.07, "strain energy of the fixed cell, eV": 0.01, "atoms around the guest (x y z from it, Å)": "Ag 0.00 2.00 -2.00; Ag 0.00 2.00 2.00; Ag 2.01 2.00 0.00; Ag 2.00 0.00 -2.01; Ag 0.00 -2.01 -2.00; Ag -2.01 0.00 -2.00; Ag -2.01 0.00 2.00; Ag 2.00 0.00 2.01; Ag 2.00 -2.01 0.00; Ag -2.01 2.00 0.00; Ag 0.00 -2.01 2.00; Ag -2.01 -2.01 0.00"}}}, "compared": {"each route's highest saddle over the guest on its lowest site, eV": {"by vacancies": {"r²SCAN": 1.12, "PBEsol": 1.39, "RPBE": 0.87, "optB86b-vdW": 1.23}}}, "run_times": ["r²SCAN relaxation of the perfect supercell, in our DFT code (108 atoms): 87 s on 16 vCPUs (AMD EPYC).", "r²SCAN single points at the full cutoff, on the fine mesh with a search for lower electronic states, and on the coarse mesh, in our DFT code, 2 runs (108 atoms): 39 to 44 s each on one H100.", "single points in PBEsol, RPBE, optB86b-vdW, in our DFT code, 2 runs (108 atoms): 10 to 12 s each on one H100.", "relaxations of a reference crystal or molecule in each functional, in our DFT code, 4 runs (1 to 2 atoms): 8 to 18 s each on 8 vCPUs (AMD EPYC, Intel Xeon).", "a search for single sites' forms with the learned potential PET-MAD-S 1.6, which only proposes structures (108 atoms): 101 s on 4 vCPUs (AMD EPYC).", "r²SCAN relaxations of one site, in our DFT code (108 atoms): 130 s on 8 vCPUs (AMD EPYC 9755)."]}